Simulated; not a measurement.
{"formula": "BeCN2", "space_group": "I-4m2", "property": "elastic stiffness", "method": {"name": "r²SCAN, from the stresses under strains of about 1% with the atoms relaxed, at 0 K", "program": "dft", "known_error": "In our tests of r²SCAN on semiconductors and insulators without moments, the bulk modulus was typically 6% from the measured one (167 crystals), and the shear modulus 4%, mostly too high (57)."}, "notes": ["The constants are the independent ones, in Voigt's notation, with x along a and y in the plane of a and b.", "The first three moduli are a polycrystal's, as Hill's means of Reuss's and Voigt's bounds, and they give the sound speeds and the Debye temperature. The hydrostatic bulk modulus is a single crystal's, in the limit of zero pressure. The minimum conductivity is Cahill's estimate of what vibrations alone would carry in the same solid fully disordered, at high temperature, and isn't the crystal's.", "An elastically stable crystal can still have unstable vibrations.", "The remaining notes are on the crystal's structure and ground state.", "The gap in r²SCAN is typically 20 to 30% too narrow, by our tests."], "caution": "Some of these results are doubtful; see the notes after them.", "values": {"bulk_modulus_GPa": 126, "shear_modulus_GPa": 39.3, "young_modulus_GPa": 107, "poisson_ratio": 0.36, "elastically_stable": true, "elastic_constants_GPa": {"C11": 219, "C12": 8.1, "C13": 83.3, "C33": 476, "C44": 10.5, "C66": 25.3}, "density_g_per_cm3": 2.15, "hydrostatic_bulk_modulus_GPa": 111, "bulk_modulus_bounds_GPa": [111, 140], "shear_modulus_bounds_GPa": [20.1, 58.5], "universal_anisotropy_index": 9.8, "bulk_over_shear_modulus": 3.2, "young_moduli_along_x_y_z_GPa": [204, 204, 415], "linear_compressibilities_along_x_y_z_per_TPa": [4.17, 4.17, 0.64], "longitudinal_sound_speed_km_per_s": 9.1, "transverse_sound_speed_km_per_s": 4.27, "mean_sound_speed_km_per_s": 4.81, "debye_temperature_K": 677, "minimum_lattice_thermal_conductivity_W_per_m_K": 2.2}, "structure": {"cell": {"a": 2.97, "c": 8.571}, "sites": [["Be", "2a", 0, 0, 0], ["C", "2c", 0, 0.5, 0.25], ["N", "4f", 0, 0.5, 0.1076]], "relaxed_in": "r²SCAN", "starting_structure": "a calculated one from the Alexandria database"}, "ground_state": {"method": "r²SCAN", "program": "dft", "energy_above_hull_meV_per_atom": 57, "magnetic_order": "none"}, "notes_on_the_results": {"notes": ["The crystal is so anisotropic that its polycrystal's shear modulus, and what follows from that, is only a rough guide.", "The remaining notes are on the crystal's structure and ground state.", "The crystal lies 57 meV per atom above another structure of this formula, one from our own calculations in space group Cmc2_1."]}, "run_times": {"this_property": ["r²SCAN relaxation in a fixed cell for the elastic constants, 4 runs (4 atoms, 512 k-points): from 8 s (4 steps) to 14 s (5 steps) on 4 vCPUs (AMD EPYC), summing to 43 s."]}}